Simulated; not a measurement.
{"formula": "NiAsO4", "space_group": "I4_1md", "property": "magnetic ground state among collinear orders", "method": {"name": "r²SCAN+U (U = 2.4 eV on Ni)", "program": "dft", "known_error": "On oxides and halides with a U in our tests, it told rightly whether a magnet has a net moment or is an antiferromagnet in 158 of 184, missed measured ordered moments by 0.3 μB on average, and gave an order to 10 of 11 that really have none. Its competing phases and elements may have used one too. Put on one zero, their energies agreed within 0.13 meV per atom in nine of ten, but about one magnetic run in fifty ended in another state."}, "notes": ["The moments are spins alone, and a site's is that within a sphere whose radius is about 0.4 of its atom's shortest bond.", "A label such as O1 counts that element's sites, in the structure's order.", "In our tests on oxides, the gap in r²SCAN with a U missed measured ones by 0.5 eV on average, and was about as often too wide as too narrow."], "caution": "Some of these results are doubtful; see the notes after them.", "structure": {"cell": {"a": 6.273, "c": 5.7}, "sites": [["Ni", "4a", 0, 0, 0], ["As", "4a", 0, 0, 0.4881], ["O", "8b", 0, 0.188, 0.254], ["O", "8b", 0, 0.1901, 0.732]], "relaxed_in": "r²SCAN+U (U = 2.4 eV on Ni)", "starting_structure": "a calculated one from the Alexandria database"}, "values": {"magnetic_order": "ferromagnetic", "kind_of_order_is_decided_in_this_method": true, "net_moment_μB_per_formula_unit": 1.0, "magnetisation_T": 0.21, "site_moments_μB": {"Ni": 1.16, "O1": -0.1}, "list_of_orders": [{"order": "parallel spins", "energy_meV_per_magnetic_atom": 0}, {"order": "spins opposed in 1/4 of the Ni–Ni pairs at 3.45 Å, half at 5.27 Å and 1/4 at 5.30 Å", "energy_meV_per_magnetic_atom": 63}, {"order": "spins opposed in 1/4 of the Ni–Ni pairs at 3.45 Å, half at 5.27 Å and 3/4 at 5.30 Å", "energy_meV_per_magnetic_atom": 71}, {"order": "spins opposed in half of the Ni–Ni pairs at 3.45 Å, all at 5.27 Å and half at 5.30 Å", "energy_meV_per_magnetic_atom": 123}, {"order": "spins opposed in all of the Ni–Ni pairs at 3.45 Å, none at 5.27 Å and all at 5.30 Å (0.9 μB on Ni)", "energy_meV_per_magnetic_atom": 225}]}, "ground_state": {"method": "r²SCAN+U", "program": "dft", "energy_above_hull_meV_per_atom": 104}, "notes_on_the_results": {"notes": ["By their coarse meshes of k-points, the list's energies can be several meV off.", "This is the lowest state found from eight collinear starts. The list's distances and energies, per Ni, are from rougher runs with fewer k-points, on the structure relaxed from parallel spins. An order that turns over less often, as with two layers up and two down, lies closer to parallel spins, at +63 meV per Ni in the rougher runs, but isn't counted as the best other state. The list leaves out further states, from +124 up.", "The electrons with a U may settle in several states, and this is the lowest that a search found in this cell."]}}